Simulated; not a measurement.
{"formula": "YWN3", "space_group": "P2_1/m", "property": "point defect", "of": {"defect": "Nb on W's site"}, "method": {"name": "DD-RSH-CAM supercell at one k-point, with the atoms held where r²SCAN left them after a search in PBEsol, and corrected for its size", "program": "VASP 6.6.1, with our DFT code for the band gap and the permittivities, and pydefect 0.10.1 for the correction", "known_error": "Four deep acceptors' levels were 0.4 to 1.2 eV deeper than measured."}, "notes": ["Charges from +3 to −1 were calculated, in a supercell of 80 atoms whose images lie 10.9 Å apart. There, at one mean-value k-point, away from Γ, VASP relaxed 15 defect structures with PBEsol, and then, with r²SCAN, the best at each charge that the defect held. A relaxation stops, often at its first step in the second functional, once it is predicted to gain under 4 meV more in the first or 8 meV in the second, and that gain is counted. One that runs out of steps may have up to 50 meV left. The size correction (after Kumagai and Oba) uses a static permittivity of 13 to 24 by axis.", "Where Nb has a partly filled d or f shell, its levels are less sure, since its structures and spins come from semilocal functionals, and a hybrid too can misplace such a shell.", "This Nb has no valence electron left to give once the defect's charge is −1, so at +3 the further holes are on the host's atoms. Only the nearest neighbours are listed, so longer bonds may be left out.", "The remaining notes are on the crystal's structure and ground state.", "The gap in r²SCAN is typically 20 to 30% too narrow, by our tests."], "caution": "Some of these results are doubtful; see the notes after them.", "values": {"host_band_gap_eV": 2.76, "stable_charges": [3, -1], "further_charges_may_be_stable": true, "transition_levels": [{"charges": "+3/-1", "above_valence_band_eV": 0.87, "below_conduction_band_eV": 1.9}]}, "structure": {"cell": {"a": 5.714, "b": 3.633, "c": 7.924, "beta": 108.28}, "sites": [["Y", "2e", 0.2015, 0.25, 0.3998], ["W", "2e", 0.3847, 0.25, 0.8197], ["N", "2e", 0.0728, 0.25, 0.6539], ["N", "2e", 0.5612, 0.25, 0.6637], ["N", "2e", 0.6324, 0.25, 0.0904]], "relaxed_in": "r²SCAN", "starting_structure": "a calculated one from the Materials Project"}, "ground_state": {"method": "r²SCAN", "program": "our DFT code", "energy_above_hull_meV_per_atom": 36, "magnetic_order": "none"}, "notes_on_the_results": {"notes": ["VASP then ran DD-RSH-CAM on six of the defect's structures and on the perfect cell, with the atoms held. Those are the states that were stable in r²SCAN or might become so, with any other spin that lay lowest in PBEsol but that neither of the two could hold, and the hybrid hasn't tested any other charge. The valence-band top is the perfect cell's highest level, moved by r²SCAN's step from its k-point to the true top, and the gap of 2.8 eV is DD-RSH-CAM's by our DFT code. These values leave out spin–orbit coupling, which hardly changes the ground state's gap. DD-RSH-CAM's share of exact exchange falls from 100% at short range to 15% at long range, which is the inverse of the crystal's electronic permittivity, and is half way between at 0.4 Å. Where a band edge is made of d levels whose shell isn't full, DD-RSH-CAM's gap can be far too wide: by 1 to 3 eV in the monoxides from MnO to NiO (Liu et al., 2020, J. Phys.: Condens. Matter 32, 015502). In our tests it is 0.7 eV too wide in TiO₂, whose shell is empty, and in LiCoO₂, whose cobalt has no moment, it is 6.5 eV where HSE06 gives 4.2.", "As the Fermi level rises through the gap, the defect's charge goes from +3 to −1. (+3/−1) lies 0.87 eV above the valence-band top and 1.90 eV below the conduction-band bottom. It takes more than one electron at once (negative U), and there the charge +2 lies 0.03 eV higher, +1 lies 1.18 eV higher and 0 lies 0.09 eV higher.", "Counting from the valence-band top, the study from r²SCAN's energies, in HSE06's gap of 2.4 eV, has (+3/−1) at 0.57 eV. That puts (+3/−1) 1.82 eV below HSE06's conduction-band bottom.", "At a charge of −1, it has 5 N at 1.90 to 2.25 Å, where W had 5 N at 1.82 to 2.17 Å. At a charge of +3, it has 5 N at 1.93 to 2.13 Å, where W had 5 N at 1.82 to 2.17 Å, and lies 0.4 Å off the site, and one N atom has moved 1.7 Å off its site, and two N have formed a bond of 1.25 Å.", "At a charge of +3, DD-RSH-CAM leaves a force of 1.5 eV/Å, net of any in the perfect cell, on an atom, so that state might gain up to some tenths of an eV by relaxing.", "The remaining notes are on the crystal's structure and ground state.", "The crystal lies 36 meV per atom above another structure of this formula, one from our own calculations in space group Pnma."]}, "run_times": {"this_property": ["Our DFT code, r²SCAN DFPT permittivity and Born charges with their ground state (10 atoms, 96 k-points, further k-points of its own for the field's response): 18 s on 16 vCPUs (AMD EPYC).", "Our DFT code, RPA@r²SCAN dielectric matrix at one q-point with its ground state (10 atoms, 4 k-points, 651 empty bands, 150 eV screening cutoff): 12 s on 16 vCPUs (AMD EPYC).", "Our DFT code, DD-RSH-CAM single point (10 atoms, 60 k-points): 55 s on 16 vCPUs (AMD EPYC).", "Our DFT code, DD-RSH-CAM's screened stand-in single point with band energies (10 atoms, 60 k-points, bands at 1 k-point): 57 s on 16 vCPUs (AMD EPYC).", "Our DFT code, r²SCAN single point (10 atoms, 60 k-points): 7 s on 4 vCPUs (AMD EPYC).", "Our DFT code, HSE06 single point with band energies (10 atoms, 60 k-points, bands at 1 k-point): 62 s on 16 vCPUs (AMD EPYC).", "Our DFT code, r²SCAN single point with band energies (10 atoms, 120 k-points, bands at 4 k-points): 9 s on 4 vCPUs (AMD EPYC).", "Our DFT code, r²SCAN DFPT Γ-point phonons, permittivity and Born charges with their ground state (10 atoms, 96 k-points, further k-points of its own for the field's response): 36 s on 16 vCPUs (AMD EPYC).", "pydefect, finite-size charge corrections, 28 runs: 2 to 5 s each on 4 vCPUs, summing to 87 s.", "Its runs, timed or not, include those on the perfect crystal, and the semilocal search for the defect's structures."]}}